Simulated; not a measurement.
{"formula": "RbNaOsCl6", "space_group": "C2", "property": "magnetic ground state among collinear orders", "method": {"name": "r²SCAN+rVV10", "program": "dft", "known_error": "On insulators without a U in our tests, it told rightly whether a magnet has a net moment or is an antiferromagnet in 124 of 135, missed measured ordered moments by 0.4 μB on average, and gave an order to 9 of 22 that really have none. Its competing phases and elements may have used any of our builds. Put on one zero, their energies agreed within 0.13 meV per atom in nine of ten, but about one magnetic run in fifty ended in another state."}, "notes": ["The moments are spins alone, and a site's is that within a sphere whose radius is about 0.4 of its atom's shortest bond. That holds only a third to three quarters of a 4d or 5d ion's spin.", "A label such as Cl1 counts that element's sites, in the structure's order.", "The values with spin–orbit coupling rest on a further run, with no atom moved and the spins started along c. All the others leave it out.", "Without a U, the gap in r²SCAN+rVV10 of a compound with moments on an open d shell can be several times too narrow.", "The magnetic orders were compared without spin–orbit coupling, which is strong on Os, and can change which is lowest."], "caution": "Some of these results are doubtful; see the notes after them.", "structure": {"cell": {"a": 6.918, "b": 11.239, "c": 6.883, "beta": 91.54}, "sites": [["Rb", "2a", 0, 0, 0], ["Na", "2b", 0, 0.6831, 0.5], ["Os", "2b", 0, 0.3348, 0.5], ["Cl", "4c", 0.146, 0.484, 0.6888], ["Cl", "4c", 0.1576, 0.1915, 0.692], ["Cl", "4c", 0.2401, 0.8289, 0.7137]], "relaxed_in": "r²SCAN+rVV10", "starting_structure": "a calculated one from the Alexandria database"}, "values": {"magnetic_order": "antiferromagnetic", "kind_of_order_is_decided_in_this_method": true, "net_moment_μB_per_formula_unit": 0.0, "site_moments_μB": {"Os": [1.2, -1.2], "Cl1": [0.05, -0.05], "Cl3": [0.03, -0.03], "Cl2": [0.05, -0.05]}, "with_spin_orbit": {"sizes_of_spin_moments_μB": {"Os": 1.11}}, "without_it_on_the_same_k_points": {"sizes_of_spin_moments_μB": {"Os": 1.2}}, "list_of_orders_from_another_structure_or_filling": [{"order": "the ground state's order (spins opposed in 2/3 of the Os–Os pairs at 6.70 Å and all at 6.91 Å)", "energy_meV_per_magnetic_atom": -87}, {"order": "spins opposed in 2/3 of the Os–Os pairs at 6.70 Å and none at 6.91 Å", "energy_meV_per_magnetic_atom": -86}, {"order": "spins opposed in none of the Os–Os pairs at 6.70 Å and all at 6.91 Å", "energy_meV_per_magnetic_atom": -0.7}, {"order": "parallel spins", "energy_meV_per_magnetic_atom": 0}]}, "ground_state": {"method": "r²SCAN+rVV10", "program": "dft", "energy_above_hull_meV_per_atom": 75}, "notes_on_the_results": {"notes": ["By their coarse meshes of k-points, the list's energies can be several meV off.", "The crystal's relaxation began in space group P312 with 9 atoms in the primitive cell, and didn't keep that symmetry.", "Spins are opposed in all of the Os–Os pairs at 6.60 Å and in all at 6.88 Å. With its spins parallel, the net moment is 2.00 μB per formula unit, which counts the spin outside the spheres too.", "This is the lowest state found from seven collinear starts. The list's distances and energies, per Os, are from rougher runs with fewer k-points, on the structure to which parallel spins first relaxed. With the two compared states relaxed and with the full k-points, this state lies 1.4 meV per Os below parallel spins. The list leaves out the state without moments, which lies at +574. In the list, the states at −0.7 and 0 are metals.", "The starting structure's symmetry leaves electrons in a partly filled degenerate level, which this order's lower symmetry splits. Parallel spins weren't found with the same distortion, so the small difference between the two may hold more than a coupling of the spins.", "The list is from before parallel spins gained 93 meV per Os, so its differences hold much of that gain, and aren't couplings of the spins.", "By the formula's charges, its Os has four 5d electrons, and in an octahedron spin–orbit coupling usually leaves such an ion with no moment (J = 0). So the real crystal may well have no moments on Os, and no order of them. In our tests K₂OsBr₆ and Ba₂YIrO₆ kept their moments even with the coupling, though both are really non-magnetic (Warzanowski et al., doi:10.1103/PhysRevB.108.125120, 2023; and Hammerath et al., arXiv:1707.06027, 2017)."]}}